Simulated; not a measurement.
{"formula": "CaZnOSe", "space_group": "P6_3mc", "property": "electronic permittivity and Born charges", "method": {"name": "HSE06 perturbation theory, with the ions held, on the structure from r²SCAN", "program": "dft", "known_error": "In our tests of HSE06 on 19 crystals without moments, the electronic permittivity was typically 2% from the measured one, and at worst 35% too low."}, "notes": ["The indices and the reflectance, at normal incidence, hold well below the gap and above the vibrations, and the polarisability is by Clausius and Mossotti's relation. A single permittivity is a mean over directions, and the single index and the reflectance follow from the mean electronic permittivity. The principal indices are listed lowest first, and the birefringence is their spread.", "Tensors have x along a and y in the plane of a and b, and a Born tensor is that of the atom at its site's listed position, with a row for each direction of the field.", "The structure's stability wasn't tested in HSE06.", "The remaining notes are on the crystal's structure and ground state.", "The gap in r²SCAN is typically 20 to 30% too narrow, by our tests."], "structure": {"cell": {"a": 3.862, "c": 11.58}, "sites": [["Ca", "2b", "1/3", "2/3", 0], ["Zn", "2a", 0, 0, 0.2161], ["O", "2a", 0, 0, 0.0522], ["Se", "2b", "1/3", "2/3", 0.3035]], "relaxed_in": "r²SCAN", "starting_structure": "a calculated one, made by putting other elements into a structure from the Materials Project or the Crystallography Open Database and relaxing it with the learned potential PET-OMat"}, "values": {"electronic_permittivity": 4.68, "refractive_index": 2.16, "principal_refractive_indices": [2.037, 2.224, 2.224], "birefringence": 0.187, "reflectance_below_the_gap": 0.135, "electronic_polarisability_Å3_per_formula_unit": 9.84, "electronic_permittivity_tensor": [[4.95, 0, 0], [0, 4.95, 0], [0, 0, 4.15]], "born_charges_e": [{"site": "Ca", "mean": 2.5, "tensor": [[2.41, 0, 0], [0, 2.41, 0], [0, 0, 2.68]]}, {"site": "Zn", "mean": 1.97, "tensor": [[2.1, 0, 0], [0, 2.1, 0], [0, 0, 1.7]]}, {"site": "O", "mean": -2.39, "tensor": [[-2.17, 0, 0], [0, -2.17, 0], [0, 0, -2.83]]}, {"site": "Se", "mean": -2.07, "tensor": [[-2.34, 0, 0], [0, -2.34, 0], [0, 0, -1.54]]}]}, "ground_state": {"method": "r²SCAN", "program": "dft", "energy_above_hull_meV_per_atom": 24, "magnetic_order": "none"}, "run_times": {"this_property": ["HSE06 single point (8 atoms, 50 k-points): 12 s on 16 vCPUs (AMD EPYC).", "HSE06 DFPT permittivity and Born charges with their ground state (8 atoms, 50 k-points, 400-point k-mesh for the field's response in a reduced basis, 576-point k-mesh for the sum of the electric susceptibility, 32-point k-mesh for the exact exchange in that response): 6.9 min on 32 vCPUs (AMD EPYC).", "Together these used 3.7 vCPU-hours."]}}